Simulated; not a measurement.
{"formula": "Zn2InSbO6", "space_group": "R3", "property": "spin–orbit splittings at the band edges", "method": {"name": "r²SCAN with spin–orbit coupling", "program": "dft", "known_error": "In our tests on 11 semiconductors with no atom heavier than tellurium, r²SCAN's split-off energies were typically 5% under the measured ones (in Carrier and Wei, arXiv:cond-mat/0403409), while its gaps are usually too narrow, and its spin splittings have had only one test against measurement (Sakano et al., arXiv:1205.3005)."}, "notes": ["The bands, and so the gap, were made self-consistent with spin–orbit coupling, with no atom moved.", "Coordinates of k are in the reciprocal axes of the conventional cell.", "The remaining notes are on the crystal's structure and ground state.", "The gap of an oxide of Zn, Cd, In or tetravalent Sn in r²SCAN is often half the real one."], "structure": {"cell": {"a": 5.281, "c": 14.074}, "sites": [["Zn", "3a", 0, 0, 0], ["Zn", "3a", 0, 0, 0.4951], ["In", "3a", 0, 0, 0.218], ["Sb", "3a", 0, 0, 0.7113], ["O", "9b", 0.0022, 0.7089, 0.6197], ["O", "9b", 0.0271, 0.339, 0.7808]], "relaxed_in": "r²SCAN", "starting_structure": "a calculated one, made by putting other elements into a structure from the Materials Project or the Crystallography Open Database and relaxing it with the learned potential PET-OMat"}, "values": {"r²SCAN_gap_without_the_coupling_eV": 1.94, "r²SCAN_gap_with_the_coupling_eV": 1.92, "valence_top_at": "near k = (0, 0, 0.25)", "conduction_bottom_at": "Γ", "valence_spin_splitting_meV": 13, "valence_spin_splitting_coefficient_α_eV_Å": 0.08, "conduction_spin_splitting_meV": 0, "conduction_spin_splitting_coefficient_α_eV_Å": "under 0.05"}, "ground_state": {"method": "r²SCAN", "program": "dft", "energy_above_hull_meV_per_atom": 13, "magnetic_order": "none"}, "notes_on_the_results": {"notes": ["Without the coupling, neither edge is a threefold level that lies clear of the other bands, so no split-off energy is given.", "Spins at the valence edge: the band's two branches lie 13 meV apart. The edge lies 0.112 Å⁻¹ from Γ, where time reversal makes them meet, and 4.1 meV higher than the band there. Near Γ they part by 2αk, with a linear coefficient α of 0.08 eV Å along [0 0 1] and next to nothing across it. The spins keep mostly to one axis, along [0 0 1]. Their component along it makes up 100% of their squared length, with each direction of k weighted by its splitting squared. But the spin–orbit field that splits the branches keeps less to one axis than the spins do, since they follow it more fully along some axes than along others. The field's share, which is the largest α² over the sum of α² along α's three principal axes, is 95%, and counts as the overall share. Rashba's pattern makes up 0% of the spins' squared length, with the same weights.", "Spins at the conduction edge: the band's two branches lie within 1 meV of each other. Near Γ they have no splitting that is linear in k, or one with a coefficient under 0.05 eV Å."]}, "run_times": {"this_property": ["r²SCAN+SOC single point with band energies (10 atoms, 98 k-points, with a search for the band edges over many further k-points): 18 s on 16 vCPUs (AMD EPYC)."]}}